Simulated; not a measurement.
{"series": "Zr adatoms at steps of Ag", "what_changes": "the step", "about": "These values are gathered from the members' own records, and the series may have further members that aren't given here. A pair of members is compared in the methods that have both. The methods disagree on it if two put it in opposite orders, each by more than any stated margin, and it's otherwise too close to tell if one is within that margin. Signs are counted likewise. A percentage is null where the mean size is within the margin. Agreement between methods doesn't show that they're right.", "quantities": [{"quantity": "barrier for hopping along the step's foot, in eV", "methods_and_checks": ["Plane-wave PAW in the DFT code. Sites and paths were searched on a learned potential that was corrected to each member's first method, and were converged in every semilocal one, while any hybrid's values are single points. The steps lie only four to six rows apart, and wider terraces weren't tried. That, the slab's thinness and its k-mesh can each move a small value by a large part of itself. A barrier for hopping is the highest saddle on the lowest route that was found from the adatom's lowest site to a copy of it, less that site's energy. Against 5 measured barriers along steps, r²SCAN+rVV10's median error is 35% (0.27 eV), and against 10 measured Ehrlich–Schwoebel barriers it is 0.15 eV (120% of their mean size), with 0.68 eV the worst. PBEsol's are 39% and 136%, and RPBE's 30% and 98%. Always guessing the median measured value would err by 18% and 0.05 eV (44%), so both miss our marks. It was noticed afterwards that one measured descent probably counts from a trap at the step's brink. Counted so, r²SCAN+rVV10's median error falls to 0.10 eV (85%), which still misses. Real steps have kinks, at which descent can be easier."], "members": [{"member": "a B step (with a triangular microfacet) of Ag(111)", "note": "Its own record lists a doubt, and the adatom is only metastable on the surface.", "r²SCAN+rVV10": 0.315, "PBEsol": 0.339, "RPBE": 0.27}, {"member": "a close-packed step of Ag(100)", "note": "Its own record lists a doubt, and the adatom is only metastable on the surface.", "r²SCAN+rVV10": 0.316, "PBEsol": 0.449, "RPBE": 0.328}, {"member": "an A step (with a square microfacet) of Ag(111)", "note": "Its own record lists a doubt, and the adatom is only metastable on the surface.", "r²SCAN+rVV10": 0.257, "PBEsol": 0.369, "RPBE": 0.287}], "agreement": {"margin": 0.02, "all methods": {"on_each_member's_sign": {"agree": 3, "disagree": 0}, "on_each_pair's_order": {"agree": 1, "disagree": 1, "too_close_to_tell": 1}}, "PBEsol against r²SCAN+rVV10": {"on_each_member's_sign": {"agree": 3, "disagree": 0}, "on_each_pair's_order": {"agree": 1, "disagree": 1, "too_close_to_tell": 1}, "mean_difference": 0.0897, "mean_absolute_difference_as_percent_of_the_mean_size": 30.3, "mean_absolute_difference_in_changes_between_members_as_percent_of_their_mean_size": 184.7}, "RPBE against r²SCAN+rVV10": {"on_each_member's_sign": {"agree": 3, "disagree": 0}, "on_each_pair's_order": {"agree": 1, "disagree": 0, "too_close_to_tell": 2}, "mean_difference": -0.001, "mean_absolute_difference_as_percent_of_the_mean_size": 9.8, "mean_absolute_difference_in_changes_between_members_as_percent_of_their_mean_size": 127.1}}}, {"quantity": "Ehrlich–Schwoebel barrier, by a hop, in eV", "methods_and_checks": ["Plane-wave PAW in the DFT code. Sites and paths were searched on a learned potential that was corrected to each member's first method, and were converged in every semilocal one, while any hybrid's values are single points. The steps lie only four to six rows apart, and wider terraces weren't tried. That, the slab's thinness and its k-mesh can each move a small value by a large part of itself. An Ehrlich–Schwoebel barrier is the descent's saddle less that of the terrace's hop. Against 5 measured barriers along steps, r²SCAN+rVV10's median error is 35% (0.27 eV), and against 10 measured Ehrlich–Schwoebel barriers it is 0.15 eV (120% of their mean size), with 0.68 eV the worst. PBEsol's are 39% and 136%, and RPBE's 30% and 98%. Always guessing the median measured value would err by 18% and 0.05 eV (44%), so both miss our marks. It was noticed afterwards that one measured descent probably counts from a trap at the step's brink. Counted so, r²SCAN+rVV10's median error falls to 0.10 eV (85%), which still misses. Real steps have kinks, at which descent can be easier."], "members": [{"member": "a B step (with a triangular microfacet) of Ag(111)", "note": "Its own record lists a doubt, and the adatom is only metastable on the surface.", "r²SCAN+rVV10": 0.751, "PBEsol": 0.909, "RPBE": 0.695}, {"member": "a close-packed step of Ag(100)", "note": "Its own record lists a doubt, and the adatom is only metastable on the surface.", "r²SCAN+rVV10": 0.635}, {"member": "an A step (with a square microfacet) of Ag(111)", "note": "Its own record lists a doubt, and the adatom is only metastable on the surface.", "r²SCAN+rVV10": 0.849, "PBEsol": 1.021, "RPBE": 0.778}], "agreement": {"margin": 0.02, "all methods": {"on_each_member's_sign": {"agree": 2, "disagree": 0}, "on_each_pair's_order": {"agree": 1, "disagree": 0}}, "PBEsol against r²SCAN+rVV10": {"on_each_member's_sign": {"agree": 2, "disagree": 0}, "on_each_pair's_order": {"agree": 1, "disagree": 0}, "mean_difference": 0.165, "mean_absolute_difference_as_percent_of_the_mean_size": 20.6, "mean_absolute_difference_in_changes_between_members_as_percent_of_their_mean_size": 14.3}, "RPBE against r²SCAN+rVV10": {"on_each_member's_sign": {"agree": 2, "disagree": 0}, "on_each_pair's_order": {"agree": 1, "disagree": 0}, "mean_difference": -0.0635, "mean_absolute_difference_as_percent_of_the_mean_size": 7.9, "mean_absolute_difference_in_changes_between_members_as_percent_of_their_mean_size": 15.3}}}, {"quantity": "Ehrlich–Schwoebel barrier, by exchange, in eV", "methods_and_checks": ["Plane-wave PAW in the DFT code. Sites and paths were searched on a learned potential that was corrected to each member's first method, and were converged in every semilocal one, while any hybrid's values are single points. The steps lie only four to six rows apart, and wider terraces weren't tried. That, the slab's thinness and its k-mesh can each move a small value by a large part of itself. An Ehrlich–Schwoebel barrier is the descent's saddle less that of the terrace's hop. Against 5 measured barriers along steps, r²SCAN+rVV10's median error is 35% (0.27 eV), and against 10 measured Ehrlich–Schwoebel barriers it is 0.15 eV (120% of their mean size), with 0.68 eV the worst. PBEsol's are 39% and 136%, and RPBE's 30% and 98%. Always guessing the median measured value would err by 18% and 0.05 eV (44%), so both miss our marks. It was noticed afterwards that one measured descent probably counts from a trap at the step's brink. Counted so, r²SCAN+rVV10's median error falls to 0.10 eV (85%), which still misses. Real steps have kinks, at which descent can be easier."], "members": [{"member": "a B step (with a triangular microfacet) of Ag(111)", "note": "Its own record lists a doubt, and the adatom is only metastable on the surface.", "r²SCAN+rVV10": 0.021, "PBEsol": 0.002, "RPBE": -0.011}, {"member": "a close-packed step of Ag(100)", "note": "Its own record lists a doubt, and the adatom is only metastable on the surface.", "r²SCAN+rVV10": -0.226}, {"member": "an A step (with a square microfacet) of Ag(111)", "note": "Its own record lists a doubt, and the adatom is only metastable on the surface.", "r²SCAN+rVV10": 0.175, "PBEsol": 0.11, "RPBE": 0.027}], "agreement": {"margin": 0.02, "all methods": {"on_each_member's_sign": {"agree": 1, "disagree": 0, "too_close_to_tell": 1}, "on_each_pair's_order": {"agree": 1, "disagree": 0}}, "PBEsol against r²SCAN+rVV10": {"on_each_member's_sign": {"agree": 1, "disagree": 0, "too_close_to_tell": 1}, "on_each_pair's_order": {"agree": 1, "disagree": 0}, "mean_difference": -0.042, "mean_absolute_difference_as_percent_of_the_mean_size": 42.9, "mean_absolute_difference_in_changes_between_members_as_percent_of_their_mean_size": 29.9}, "RPBE against r²SCAN+rVV10": {"on_each_member's_sign": {"agree": 1, "disagree": 0, "too_close_to_tell": 1}, "on_each_pair's_order": {"agree": 1, "disagree": 0}, "mean_difference": -0.09, "mean_absolute_difference_as_percent_of_the_mean_size": 91.8, "mean_absolute_difference_in_changes_between_members_as_percent_of_their_mean_size": 75.3}}}, {"quantity": "energy at the step's foot, from the terrace, in eV", "methods_and_checks": ["Plane-wave PAW in the DFT code. Sites and paths were searched on a learned potential that was corrected to each member's first method, and were converged in every semilocal one, while any hybrid's values are single points. The steps lie only four to six rows apart, and wider terraces weren't tried. That, the slab's thinness and its k-mesh can each move a small value by a large part of itself. It is negative where the step's foot binds the adatom more strongly than the terrace does. It wasn't checked against measurements."], "members": [{"member": "a B step (with a triangular microfacet) of Ag(111)", "note": "Its own record lists a doubt, and the adatom is only metastable on the surface.", "r²SCAN+rVV10": -0.94, "PBEsol": -1.097, "RPBE": -0.796}, {"member": "a close-packed step of Ag(100)", "note": "Its own record lists a doubt, and the adatom is only metastable on the surface.", "r²SCAN+rVV10": -0.63, "PBEsol": -0.713, "RPBE": -0.536}, {"member": "an A step (with a square microfacet) of Ag(111)", "note": "Its own record lists a doubt, and the adatom is only metastable on the surface.", "r²SCAN+rVV10": -0.874, "PBEsol": -1.062, "RPBE": -0.79}], "agreement": {"margin": 0.02, "all methods": {"on_each_member's_sign": {"agree": 3, "disagree": 0}, "on_each_pair's_order": {"agree": 2, "disagree": 0, "too_close_to_tell": 1}}, "PBEsol against r²SCAN+rVV10": {"on_each_member's_sign": {"agree": 3, "disagree": 0}, "on_each_pair's_order": {"agree": 3, "disagree": 0}, "mean_difference": -0.143, "mean_absolute_difference_as_percent_of_the_mean_size": 17.5, "mean_absolute_difference_in_changes_between_members_as_percent_of_their_mean_size": 33.9}, "RPBE against r²SCAN+rVV10": {"on_each_member's_sign": {"agree": 3, "disagree": 0}, "on_each_pair's_order": {"agree": 2, "disagree": 0, "too_close_to_tell": 1}, "mean_difference": 0.107, "mean_absolute_difference_as_percent_of_the_mean_size": 13.2, "mean_absolute_difference_in_changes_between_members_as_percent_of_their_mean_size": 19.4}}}, {"quantity": "adsorption energy at the step's foot, in eV", "methods_and_checks": ["Plane-wave PAW in the DFT code. Sites and paths were searched on a learned potential that was corrected to each member's first method, and were converged in every semilocal one, while any hybrid's values are single points. The steps lie only four to six rows apart, and wider terraces weren't tried. That, the slab's thinness and its k-mesh can each move a small value by a large part of itself. An adsorption energy is from the clean slab and the free atom, and is negative where the atom binds. Against 26 measured adsorption energies of metal atoms, nearly all on metals, r²SCAN+rVV10's median error is 26% (0.53 eV; always guessing the measured median gives 15%), and it binds too strongly in 21. That misses our mark of 10%."], "members": [{"member": "a B step (with a triangular microfacet) of Ag(111)", "note": "Its own record lists a doubt, and the adatom is only metastable on the surface.", "r²SCAN+rVV10": -4.128, "PBEsol": -5.021, "RPBE": -3.576}, {"member": "a close-packed step of Ag(100)", "note": "Its own record lists a doubt, and the adatom is only metastable on the surface.", "r²SCAN+rVV10": -3.917, "PBEsol": -4.842, "RPBE": -3.355}, {"member": "an A step (with a square microfacet) of Ag(111)", "note": "Its own record lists a doubt, and the adatom is only metastable on the surface.", "r²SCAN+rVV10": -4.011, "PBEsol": -4.913, "RPBE": -3.478}], "agreement": {"margin": 0.02, "all methods": {"on_each_member's_sign": {"agree": 3, "disagree": 0}, "on_each_pair's_order": {"agree": 3, "disagree": 0}}, "PBEsol against r²SCAN+rVV10": {"on_each_member's_sign": {"agree": 3, "disagree": 0}, "on_each_pair's_order": {"agree": 3, "disagree": 0}, "mean_difference": -0.907, "mean_absolute_difference_as_percent_of_the_mean_size": 22.6, "mean_absolute_difference_in_changes_between_members_as_percent_of_their_mean_size": 15.2}, "RPBE against r²SCAN+rVV10": {"on_each_member's_sign": {"agree": 3, "disagree": 0}, "on_each_pair's_order": {"agree": 3, "disagree": 0}, "mean_difference": 0.549, "mean_absolute_difference_as_percent_of_the_mean_size": 13.7, "mean_absolute_difference_in_changes_between_members_as_percent_of_their_mean_size": 13.7}}}]}